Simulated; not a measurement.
{"formula": "Ag2HfF6", "space_group": "P-62m", "property": "electronic permittivity and Born charges", "method": {"name": "HSE06 perturbation theory, with the ions held, on the structure from r²SCAN", "program": "dft", "known_error": "In our tests of HSE06 on 19 crystals without moments, the electronic permittivity was typically 2% from the measured one, and at worst 35% too low."}, "notes": ["The indices and the reflectance, at normal incidence, hold well below the gap and above the vibrations, and the polarisability is by Clausius and Mossotti's relation. A single permittivity is a mean over directions, and the single index and the reflectance follow from the mean electronic permittivity. The principal indices are listed lowest first, and the birefringence is their spread.", "Tensors have x along a and y in the plane of a and b, and a Born tensor is that of the atom at its site's listed position, with a row for each direction of the field. An element's sites are numbered in the structure's order.", "The structure's stability wasn't tested in HSE06.", "The values leave out spin–orbit coupling.", "The remaining notes are on the crystal's structure and ground state.", "r²SCAN puts Cu's and Ag's filled d levels too high, so such a compound's gap is typically 1 to 2 eV too narrow, and can close.", "With spin–orbit coupling a gap in r²SCAN is usually too narrow, so it needn't be nearer the real one than the gap without."], "caution": "The crystal's structure or ground state is in some doubt; see the notes after the results.", "values": {"electronic_permittivity": 2.81, "refractive_index": 1.68, "principal_refractive_indices": [1.673, 1.673, 1.68], "birefringence": 0.007, "reflectance_below_the_gap": 0.064, "electronic_polarisability_Å3_per_formula_unit": 10.0, "electronic_permittivity_tensor": [[2.8, 0, 0], [0, 2.8, 0], [0, 0, 2.82]], "born_charges_e": [{"site": "Ag", "mean": 1.45, "tensor": [[1.56, 0.02, 0], [-0.02, 1.56, 0], [0, 0, 1.21]]}, {"site": "Hf", "mean": 4.64, "tensor": [[4.38, 0, 0], [0, 4.38, 0], [0, 0, 5.17]]}, {"site": "F1", "mean": -1.26, "tensor": [[-1.39, 0, 0], [0, -0.89, 0], [0, 0, -1.51]]}, {"site": "F2", "mean": -1.25, "tensor": [[-1.78, 0, 0], [0, -0.95, 0], [0, 0, -1.02]]}]}, "structure": {"cell": {"a": 6.143, "c": 3.411}, "sites": [["Ag", "2c", "1/3", "2/3", 0], ["Hf", "1b", 0, 0, 0.5], ["F", "3f", 0.2279, 0, 0], ["F", "3g", 0.664, 0, 0.5]], "relaxed_in": "r²SCAN", "starting_structure": "a calculated one, made by putting other elements into a structure from the Materials Project or the Crystallography Open Database and relaxing it with the learned potential PET-OMat"}, "ground_state": {"method": "r²SCAN", "program": "dft", "energy_above_hull_meV_per_atom": 15, "magnetic_order": "none"}, "notes_on_the_results": {"notes": ["The remaining notes are on the crystal's structure and ground state.", "The crystal lies 15 meV per atom above another structure of this formula, one built by analogy with a form of K₂HfF₆, in space group C2/c."]}, "run_times": {"this_property": ["HSE06 single point (9 atoms, 45 k-points): 10 s on 16 vCPUs (AMD EPYC).", "HSE06 DFPT permittivity and Born charges with their ground state (9 atoms, 45 k-points, further k-points of its own for the field's response): 34 s on 16 vCPUs (AMD EPYC).", "Together these used 12 vCPU-minutes."]}}